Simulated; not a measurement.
{"material": "amorphous Si₆₆Zr₂₃Zn₁₁ oxide", "family": "silicate glasses and oxynitrides", "design": {"base": "Si", "second": "Zr", "second_percent": 23, "third": "Zn", "third_percent": 11, "fourth": null, "fourth_percent": 0, "nitrogen": 0}, "nominal_atomic_percent": {"O": 65.4, "Si": 22.84, "Zn": 3.81, "Zr": 7.96}, "method": "One cell of this glass, which learned potentials quenched from the melt and DFT then relaxed. One cell's values scatter about the glass's. Springs kept the hot anions from pairing. So fast a quench leaves more disorder than a real glass has, and the composition may really crystallise or unmix. VASP then calculated the cells in r²SCAN+rVV10 at one k-point, without spin. A cell counts as relaxed if no force is over 0.15 eV/Å. A learned potential proposes how the ions follow a strain or a field, and directions in which it slides are pinned. That can leave one cell's modulus a fifth too high. The moduli are Voigt's averages, an upper bound. Neighbours are counted within 1.32 times the cation's usual distance to its three nearest anions, and their means are over the cations. The mean bond length averages each kind of bond's median. The formation energy is from the elements' crystals and molecules, whose runs had their own cutoff and k-meshes, with no correction. The electrons' responses are plain r²SCAN's. The spectrum is of independent electrons on a finer mesh, with the empty bands raised by HSE06's shift. Tauc's line is fitted where α is 30,000 to 200,000 per cm, and no gap is given where it ends well below the cells' lowest transitions. The index is at 633 nm, from ε∞ in a finite field, with that spectrum's dispersion.", "check_against_measurements": {"summary": "Against measurements on dense films and bulk glasses of oxides and oxynitrides, this method's mean error, and its root-mean-square error in a change, were: density 1% low and 5% (45 cases); Young's modulus 18% low and 21% (29 cases); index 1% high and 3% (34 cases); dielectric constant κ 3% low and 37% (76 cases); Tauc gap 13% low and 23% (31 cases, and 1 with no value). Over amorphous materials of all sorts, they were 1% high and 2% for 50 bond lengths, and 1% high and 13% for 53 coordination numbers. No formation energy or thermal conductivity was compared.", "properties": {"density": {"bar": "met", "least_change_taken_as_resolved": "12%"}, "Young's modulus": {"bar": "missed, with an error in a change of 21% (23% among films), against a bar of 11% and 64% for predicting no change", "least_change_taken_as_resolved": "26%"}, "refractive index": {"bar": "missed, with an error in a change of 4.1% among films, against a bar of 3.5% and 19% for predicting no change", "least_change_taken_as_resolved": "7%"}, "dielectric constant κ": {"bar": "missed, with an error in a change of 37% (45% among films), against a bar of 15% and 90% for predicting no change", "least_change_taken_as_resolved": "57%"}, "Tauc gap": {"bar": "missed, with an error in a change of 23%, against a bar of 9% and 39% for predicting no change", "least_change_taken_as_resolved": "26%"}, "mean bond length": {"bar": "missed, with an error in a change of 2.7% among films, against a bar of 2% and 22% for predicting no change", "least_change_taken_as_resolved": "4%"}, "mean coordination number": {"bar": "missed, with an error in a change of 13% (15% among films), against a bar of 10% and 69% for predicting no change", "least_change_taken_as_resolved": "17%"}}}, "atoms_in_the_cell": {"O": 66, "Si": 23, "Zn": 4, "Zr": 8}, "density_g_per_cm3": 3.157, "youngs_modulus_gpa": 67.723, "mean_coordination": 4.457, "mean_bond_length_angstrom": 1.807, "formation_energy_ev_per_atom": -3.012, "static_dielectric_constant": 7.58, "refractive_index": 1.657, "tauc_gap_ev": 5.923, "bulk_modulus_gpa": 48.146, "shear_modulus_gpa": 26.756, "electronic_dielectric_constant": 2.695, "hse06_gap_between_levels_at_gamma_ev": 5.132, "failures": [], "structure_from_the_learned_potential": {"cubic_cell_side_angstrom": 11.289, "positions_angstrom": {"O": [[2.856, 1.272, 2.646], [10.429, 3.463, 5.634], [6.238, 8.822, 0.636], [7.222, 5.366, 0.206], [8.751, 7.795, 0.244], [9.364, 6.535, 4.653], [3.73, 8.073, 0.04], [10.596, 2.804, 0.515], [0.257, 9.401, 0.657], [1.633, 8.109, 7.203], [9.549, 10.255, 8.538], [3.296, 6.321, 6.178], [6.931, 8.215, 3.555], [9.088, 9.242, 4.731], [3.62, 2.199, 7.271], [9.407, 1.043, 5.842], [7.935, 10.089, 10.526], [2.783, 8.349, 4.471], [0.68, 4.019, 10.003], [1.198, 2.274, 4.411], [5.671, 6.478, 5.206], [4.886, 4.506, 7.126], [10.458, 5.399, 0.46], [1.629, 5.631, 8.11], [4.342, 4.38, 4.547], [8.324, 1.201, 9.426], [2.665, 11.032, 6.73], [5.965, 0.902, 4.805], [11.032, 7.502, 9.797], [1.421, 10.892, 4.036], [1.01, 4.962, 4.463], [3.827, 3.668, 2.088], [9.092, 1.31, 2.16], [8.217, 5.474, 2.635], [3.393, 0.464, 9.209], [7.057, 3.226, 1.837], [8.132, 2.855, 4.429], [1.747, 0.214, 11.272], [7.275, 10.373, 6.367], [7.322, 10.771, 3.136], [5.727, 5.444, 2.443], [0.865, 10.032, 9.351], [9.329, 3.869, 9.807], [4.454, 9.276, 2.36], [4.277, 10.608, 0.109], [9.714, 8.11, 6.865], [5.038, 9.804, 5.045], [5.674, 2.719, 8.912], [6.941, 7.553, 9.801], [5.144, 0.066, 7.275], [0.267, 6.825, 2.301], [7.048, 5.068, 8.908], [11.266, 10.153, 6.546], [0.232, 8.028, 4.872], [10.301, 11.28, 10.864], [5.008, 5.932, 10.448], [10.657, 3.511, 3.011], [3.718, 1.853, 0.209], [3.452, 6.305, 3.067], [0.239, 1.079, 2.276], [8.209, 3.103, 7.023], [3.253, 3.894, 9.177], [3.601, 7.295, 8.72], [2.394, 5.926, 10.611], [9.245, 9.225, 2.241], [5.326, 1.33, 2.259]], "Si": [[0.231, 3.564, 4.474], [7.497, 8.583, 10.923], [4.305, 4.906, 3.0], [5.882, 10.993, 5.898], [6.6, 5.973, 10.108], [4.675, 9.185, 0.735], [9.027, 2.622, 5.755], [10.408, 2.237, 1.969], [4.601, 5.364, 5.821], [1.962, 4.804, 9.488], [9.943, 7.87, 5.279], [4.404, 3.321, 8.168], [3.666, 0.618, 7.623], [2.564, 6.831, 7.558], [0.542, 10.533, 10.817], [3.705, 6.834, 10.292], [7.075, 4.82, 1.705], [1.457, 1.04, 3.385], [8.975, 11.112, 9.814], [8.09, 9.357, 3.34], [3.966, 2.078, 1.786], [10.538, 4.084, 10.788], [3.283, 0.455, 10.795]], "Zn": [[10.093, 5.472, 2.52], [5.24, 10.913, 3.223], [7.501, 6.394, 4.22], [9.992, 10.791, 1.591]], "Zr": [[7.694, 3.136, 8.886], [11.182, 8.695, 8.25], [10.651, 7.511, 0.43], [9.222, 10.516, 6.515], [4.759, 8.076, 4.042], [1.667, 9.751, 5.634], [1.497, 6.786, 3.814], [7.247, 1.675, 3.142]]}}, "structure_relaxed_by_dft": {"cubic_cell_side_angstrom": 11.231, "positions_angstrom": {"O": [[3.108, 1.041, 2.86], [10.409, 3.403, 5.596], [6.217, 8.807, 0.665], [7.178, 5.399, 0.162], [8.739, 7.963, 11.131], [9.36, 6.434, 4.575], [3.715, 8.003, 0.165], [10.419, 2.806, 0.489], [0.181, 9.428, 0.682], [1.611, 8.089, 7.162], [9.417, 10.08, 8.484], [3.396, 6.437, 6.164], [6.852, 8.12, 3.572], [9.042, 9.152, 4.692], [3.59, 2.21, 7.254], [9.242, 1.047, 5.756], [7.655, 10.202, 10.357], [2.735, 8.362, 4.384], [0.59, 4.064, 9.942], [1.339, 2.318, 4.428], [5.73, 6.375, 5.208], [4.79, 4.538, 7.21], [10.288, 5.404, 0.48], [1.7, 5.604, 8.047], [4.306, 4.323, 4.623], [8.325, 1.225, 9.122], [2.651, 10.994, 6.674], [5.993, 0.806, 4.753], [11.135, 7.412, 9.801], [1.222, 10.881, 4.03], [1.054, 4.984, 4.494], [3.596, 3.575, 2.226], [9.343, 1.143, 2.282], [8.162, 5.483, 2.57], [3.382, 0.469, 9.181], [7.404, 3.112, 1.629], [8.099, 2.892, 4.306], [1.668, 0.237, 11.163], [7.218, 10.194, 6.384], [7.377, 10.671, 3.037], [5.72, 5.059, 2.403], [0.78, 9.984, 9.27], [9.212, 3.907, 9.718], [4.47, 9.28, 2.438], [4.202, 10.552, 0.162], [9.664, 7.952, 6.822], [4.96, 9.707, 5.133], [5.618, 2.731, 8.95], [6.716, 7.591, 9.689], [5.139, 0.106, 7.266], [0.29, 6.803, 2.256], [6.984, 5.122, 8.788], [11.16, 10.071, 6.528], [0.239, 7.984, 4.824], [10.132, 11.215, 10.754], [4.929, 5.852, 10.392], [10.684, 3.521, 3.006], [3.619, 1.831, 0.298], [3.534, 6.255, 3.094], [0.627, 1.355, 2.126], [8.105, 3.203, 6.884], [3.165, 3.813, 9.228], [3.56, 7.353, 8.751], [2.34, 5.913, 10.593], [9.18, 8.924, 2.196], [5.44, 1.459, 2.205]], "Si": [[0.308, 3.563, 4.47], [7.353, 8.651, 10.739], [4.277, 4.788, 3.053], [5.862, 10.884, 5.906], [6.511, 5.985, 10.015], [4.65, 9.156, 0.815], [8.955, 2.648, 5.664], [10.52, 2.236, 1.948], [4.612, 5.341, 5.856], [1.914, 4.797, 9.465], [9.903, 7.778, 5.234], [4.331, 3.312, 8.208], [3.645, 0.627, 7.593], [2.592, 6.86, 7.543], [0.45, 10.516, 10.724], [3.66, 6.814, 10.301], [7.127, 4.7, 1.613], [1.572, 1.064, 3.411], [8.846, 11.069, 9.667], [8.04, 9.212, 3.298], [3.968, 2.037, 1.854], [10.398, 4.104, 10.735], [3.221, 0.455, 10.762]], "Zn": [[10.046, 5.469, 2.609], [5.093, 10.985, 3.263], [7.464, 6.257, 4.211], [9.882, 10.573, 1.587]], "Zr": [[7.618, 3.181, 8.767], [11.073, 8.578, 8.225], [10.54, 7.486, 0.436], [9.154, 10.462, 6.46], [4.742, 8.021, 4.116], [1.623, 9.714, 5.592], [1.528, 6.78, 3.753], [7.366, 1.599, 3.03]]}}, "run_times": ["melt and quench on the learned potential PET-MAD-S 1.6 (with VASP's single points, to correct its pressure), 6 runs (99 to 101 atoms): 6,332 to 6,980 s each on 4 vCPUs (AMD EPYC).", "r²SCAN+rVV10 relaxation in VASP, 6 runs (99 to 101 atoms): 484 to 3,423 s each on 16 vCPUs (AMD EPYC).", "r²SCAN response to a field in VASP, 4 runs (99 to 101 atoms): 1,276 to 2,604 s each on 16 vCPUs (AMD EPYC, Intel Xeon).", "r²SCAN+rVV10 force constants in VASP, 4 runs (99 to 101 atoms): 901 to 1,151 s each on 16 vCPUs (AMD EPYC, Intel Xeon).", "r²SCAN+rVV10 elastic constants in VASP, 6 runs (99 to 101 atoms): 1,491 to 2,845 s each on 16 vCPUs (AMD EPYC, Intel Xeon).", "HSE06 levels in VASP, 4 runs (99 to 101 atoms): 169 to 334 s each on 16 vCPUs (AMD EPYC, Intel Xeon).", "r²SCAN optical spectrum in VASP, 4 runs (99 to 101 atoms): 429 to 939 s each on 16 vCPUs (AMD EPYC, Intel Xeon).", "r²SCAN response to a field in VASP (again, by damped steps, as the Born charges had missed their sum rule), 2 runs (99 to 101 atoms): 1,734 to 1,912 s each on 16 vCPUs (Intel Xeon)."]}